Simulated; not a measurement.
{"formula": "TaRu", "space_group": "Pm-3m", "property": "surface energy and work function", "of": {"face": "(1 0 0)", "termination": "half a plane of Ru, with Ta at 1.58 Å beneath it as cut"}, "method": {"name": "r²SCAN on a slab", "program": "dft", "known_error": "In our r²SCAN tests on four faces of Fe and Ni, work functions were 0.25 to 1.0 eV too low, and Fe's mean surface energy matched measurement; other magnets' are untested."}, "notes": ["The slab was started in the crystal's magnetic order, and no other was tried at the face.", "The surface stress is rough: in our test on one face of a metal, it went from 0.8 to 1.9 N/m with the mesh and the thickness.", "The moments are sizes, for each element's outermost atoms, however deep those lie. Each is within a sphere whose radius is about 0.4 of its atom's shortest bond, so a change in that bond at the face changes the value by that alone.", "The cut leaves half of one plane on each side, and a face that ends in a whole plane can have very different values.", "The cut breaks 40.1 Ta–Ru (2.74 Å), 30.0 Ru–Ru (3.16 Å) and 10.0 Ta–Ta (3.16 Å) bonds per nm², for the two new faces together.", "The slab is bare and stoichiometric. A learned potential (PET-OMat) chose its cut and starting positions, from which r²SCAN relaxed it. A reconstruction may have been missed, and no other thickness was tried.", "The values leave out spin–orbit coupling.", "The remaining notes are on the crystal's structure and ground state.", "A real form can lie above another if it is made at high pressure or temperature. DFT can also misrank two forms, as r²SCAN puts rutile above anatase, and hcp Co above bcc.", "The magnetic orders were compared without spin–orbit coupling, which is strong on Ru, and can change which is lowest.", "r²SCAN can give a metal moments that are too large, or that the real one lacks, and can choose the wrong order."], "caution": "The crystal's structure or ground state is in some doubt; see the notes after the results.", "values": {"surface_energy_J_per_m2": 2.54, "work_function_eV": 4.01, "tensile_surface_stress_averaged_over_directions_N_per_m": 3.1, "outer_atoms_move_out_from_slab_middle_A": {"Ru": -0.32}, "moment_within_spheres_of_topmost_atoms_μB": {"Ru": 0.11}, "their_moment_within_spheres_in_the_crystal_μB": {"Ru": 0.51}}, "structure": {"cell": {"a": 3.16}, "sites": [["Ta", "1a", 0, 0, 0], ["Ru", "1b", 0.5, 0.5, 0.5]], "relaxed_in": "r²SCAN", "starting_structure": "a calculated one from the Materials Project", "slab": {"atoms": 20, "thickness_A": 15.8, "surface_cell": {"a": 4.47, "b": 4.47, "gamma": 90.0}}}, "ground_state": {"method": "r²SCAN", "program": "dft", "energy_above_hull_meV_per_atom": 98, "magnetic_order": "ferromagnetic"}, "notes_on_the_results": {"notes": ["Another cut of this face gives 2.79 J/m², as the mean of its two sides.", "The remaining notes are on the crystal's structure and ground state.", "The crystal lies 98 meV per atom above another structure of this formula, one from our own calculations in space group P2/m."]}, "run_times": {"this_property": ["The learned potential PET-OMat, first guess at the structure, which DFT may not use (2 atoms): 11 s on 4 vCPUs (AMD EPYC).", "The learned potential PET-OMat, screening and relaxations of candidate slabs, 3 runs (at most 96 atoms): from 20 s (1 face) to 39 s (7 faces) on 16 vCPUs (AMD EPYC), summing to 79 s.", "r²SCAN relaxation in a fixed cell, 9 runs (spin-polarised, cell with vacuum): from 25 s (14 atoms, 108 k-points, 4 steps) to 2.0 min (28 atoms, 45 k-points, 8 steps) on 16 vCPUs (AMD EPYC), summing to 7.4 min.", "r²SCAN single point, 5 runs (cell with vacuum): from 24 s (10 atoms, 324 k-points, spin-polarised) to 47 s (20 atoms, 169 k-points, spin-polarised) on 16 vCPUs (AMD EPYC), summing to 2.8 min.", "r²SCAN single point, 5 runs (spin-polarised): from 16 s (4 atoms, 3,549 k-points) to 99 s (4 atoms, 3,276 k-points) on 4 vCPUs (AMD EPYC), summing to 3.9 min.", "Together these used 3.3 vCPU-hours.", "These runs were for 5 cuts of its faces together."]}}